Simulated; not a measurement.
{"formula": "Li2Sn2S3", "space_group": "C2/m", "property": "orbital make-up of the electronic states", "method": {"name": "r²SCAN, with Löwdin's projections of the states", "program": "our DFT code", "known_error": "In our tests on 61 crystals, our DFT code and VASP agreed within 0.05 eV on a centre and 1 point on a share nine times in ten, but another choice of orbitals often changes a share by 10 to 60% of itself, and typically moves a centre by 0.1 eV, or by 0.3 for an early metal's d and 0.7 for a metal's p."}, "notes": ["Our DFT code projects the states on free atoms' orbitals, made orthogonal by Löwdin's method, and our own script averages over energy, so counts and shares are approximate.", "A shell's centre is the mean energy of the middle 80% of its filled states, over all its element's atoms, and its marks are the means around their 10% and 90% points. Its count includes its share of the bonds, so a formally empty shell has one too.", "Energies are from the valence-band top, and states are counted down to −17 eV. A shell may have gaps between its marks, so its centre is a mean and needn't be a level. Weight in a distant band can pull a mark far out, and the centre too.", "The shares of the highest filled and the lowest empty state are means over any states that are degenerate with them. Those within 0.3 eV can differ, since a flatter band nearby can outweigh that state.", "The rest of the states lies in shells that aren't named, such as most elements' outer s, or in no orbital, as between the atoms. Most metals' empty p shells aren't projected on, so their neighbours' counts and shares take in part of that weight.", "These states are calculated without spin–orbit coupling, which would split Sn 5p."], "values": {"filled_shells": {"Sn 5s": {"electrons_per_atom": 1.8, "centre_eV": -5.95, "lower_mark_eV": -9.3, "upper_mark_eV": -1.1}, "Sn 5p": {"electrons_per_atom": 1.7, "centre_eV": null, "lower_mark_eV": null, "upper_mark_eV": -1.7}, "S 3p": {"electrons_per_atom": 4.9, "centre_eV": -3.17, "lower_mark_eV": -5.8, "upper_mark_eV": -1.6}}, "shares_within_0.3_eV_of_the_valence_band_top_percent": {"S 3p": 59, "Sn 5s": 28, "Sn 5p": 9, "the rest": 4}, "shares_within_0.3_eV_of_the_conduction_band_bottom_percent": {"Sn 5p": 55, "S 3p": 16, "Sn 5s": 13, "the rest": 15}, "shares_of_the_highest_filled_state_percent": {"S 3p": 61, "Sn 5s": 28, "Sn 5p": 7, "the rest": 4}, "shares_of_the_lowest_empty_state_percent": {"Sn 5p": 58, "S 3p": 13, "Sn 5s": 13, "the rest": 16}}, "structure": {"cell": {"a": 13.277, "b": 4.094, "c": 6.424, "beta": 118.44}, "sites": [["Li", "4i", 0.1882, 0, 0.0487], ["Sn", "4i", 0.4063, 0, 0.6453], ["S", "2a", 0, 0, 0], ["S", "4i", 0.2294, 0, 0.7145]], "relaxed_in": "r²SCAN", "starting_structure": "a calculated one from the Alexandria database"}, "ground_state": {"method": "r²SCAN", "program": "our DFT code", "energy_above_hull_meV_per_atom": 39, "magnetic_order": "none"}, "notes_on_the_results": {"notes": ["Part of Sn 5p lies far down, among the s bands, which pull its lower mark down to −12.8 eV, and can pull its centre too, which comes out at −4.56 eV, so neither is given as a value.", "The remaining notes are on the crystal's structure and ground state.", "At its size, the gap in r²SCAN is typically 20 to 40% too narrow, by our tests, and can be under half the real one."]}, "run_times": {"this_property": ["Our DFT code, r²SCAN single point with density of states (7 atoms, 320 k-points, 1,960-point k-mesh for the density of states): 26 s on 16 vCPUs (Intel Xeon)."]}}